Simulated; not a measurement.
{"formula": "Y5GeAs4", "space_group": "I4/m", "property": "electric field gradients and quadrupole couplings", "method": {"name": "r²SCAN", "program": "dft", "known_error": "In our tests on 74 crystals, 83 quadrupole couplings of various elements lay typically 10% from the measured ones, and within 25% four times in five, though small ones can be far off."}, "notes": ["The gradients are for atoms at rest. Vzz is the tensor's principal value of largest size. A coupling is the size of eQVzz/h, for the isotope's tabulated quadrupole moment Q (Stone, IAEA, INDC(NDS)-0833, 2021). A site's number counts its element's sites in the structure's order."], "caution": "Some of these results are doubtful; see the notes after them.", "values": {"sites": {"Y1": {"Vzz_1e21_V_per_m2": 0.66, "asymmetry": 0.0}, "Y2": {"Vzz_1e21_V_per_m2": -0.53, "asymmetry": 0.65}, "Ge": {"Vzz_1e21_V_per_m2": 1.79, "asymmetry": 0.0, "isotope": "73Ge", "quadrupole_coupling_size_MHz": 8.47, "highest_NQR_line_MHz": 1.41}, "As": {"Vzz_1e21_V_per_m2": -0.56, "asymmetry": 0.88, "Vzz_axis": "at right angles to c", "isotope": "75As", "quadrupole_coupling_size_MHz": 4.21, "highest_NQR_line_MHz": 2.36}}}, "structure": {"cell": {"a": 9.23, "c": 5.823}, "sites": [["Y", "2a", 0, 0, 0], ["Y", "8h", 0.1981, 0.3987, 0], ["Ge", "2b", 0, 0, 0.5], ["As", "8h", 0.0996, 0.6999, 0]], "relaxed_in": "r²SCAN", "starting_structure": "a calculated one from the Alexandria database"}, "ground_state": {"method": "r²SCAN", "program": "dft", "energy_above_hull_meV_per_atom": 56, "magnetic_order": "none"}, "notes_on_the_results": {"notes": ["At As, a coarser mesh of k-points changes the gradient by 11%.", "By Löwdin's projections, As's p orbital along the axis of Vzz holds 1.35 electrons, and the two across it 1.35 each on average. These counts move charge from anions to cations, so they compare only between sites with like neighbours, and to about 0.03 electron. In our tests an imbalance of under 0.2 electron followed the gradient poorly.", "At Y1, Y2 and Ge, a coarser mesh of k-points may change the gradient by up to a quarter, or by 0.04 × 10²¹ V/m² where it is small.", "Where the asymmetry is near 1, Vzz's sign and axis say little."]}, "run_times": {"this_property": ["r²SCAN single point with electric field gradients, 2 runs (10 atoms): 11 s (768 k-points) and 22 s (2,048 k-points) on 16 vCPUs (AMD EPYC).", "r²SCAN single point (10 atoms, 360 k-points): 29 s on 4 vCPUs (AMD EPYC).", "Together these used 11 vCPU-minutes."]}}